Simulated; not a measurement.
{"formula": "Mg5In2", "space_group": "Ibam", "property": "Raman spectrum", "method": {"name": "harmonic modes at Γ, from force constants by perturbation theory in r²SCAN", "program": "The DFT code, with our own scripts for the modes and their symmetries", "known_error": "In our tests on 8 metals, half of 23 measured Raman lines were met within 2.1%, but three were 13 to 15% off."}, "notes": ["The lines' areas aren't calculated.", "The k-points can move a metal's low modes far: in our tests a denser mesh raised one by half in one metal, and made a large imaginary one real in another."], "caution": "Some of these results are doubtful; see the notes after them.", "structure": {"cell": {"a": 7.311, "b": 14.091, "c": 6.216}, "sites": [["Mg", "4a", 0, 0, 0.25], ["Mg", "8g", 0, 0.2327, 0.25], ["Mg", "8j", 0.1642, 0.4115, 0], ["In", "8j", 0.2326, 0.622, 0]], "relaxed_in": "r²SCAN", "starting_structure": "a calculated one from the Materials Project"}, "values": {"lines_allowed_by_symmetry": 21, "strongest_line_cm-1": null, "strongest_line_percent_of_area": null, "strongest_line_efficiency_1e-9_per_cm_per_sr": null, "total_efficiency_1e-9_per_cm_per_sr": null, "lines": [{"frequency_cm-1": 39, "symmetry": "B1g", "kinetic_energy_and_motion": "In 67%, Mg 33%"}, {"frequency_cm-1": 58, "symmetry": "B3g", "kinetic_energy_and_motion": "In 82%, Mg 18%"}, {"frequency_cm-1": 79, "symmetry": "B2g", "kinetic_energy_and_motion": "In 80%, Mg 20%"}, {"frequency_cm-1": 83, "symmetry": "Ag", "kinetic_energy_and_motion": "In 73%, Mg 27%"}, {"frequency_cm-1": 89, "symmetry": "B1g", "kinetic_energy_and_motion": "In 92%"}, {"frequency_cm-1": 97, "symmetry": "Ag", "kinetic_energy_and_motion": "In 95%"}, {"frequency_cm-1": 115, "symmetry": "B3g", "kinetic_energy_and_motion": "Mg 98%"}, {"frequency_cm-1": 120, "symmetry": "B2g", "kinetic_energy_and_motion": "Mg 87%"}, {"frequency_cm-1": 123, "symmetry": "B3g", "kinetic_energy_and_motion": "Mg 92%"}, {"frequency_cm-1": 155, "symmetry": "Ag", "kinetic_energy_and_motion": "Mg 79%, In 21%"}, {"frequency_cm-1": 160, "symmetry": "B1g", "kinetic_energy_and_motion": "Mg 77%, In 23%"}, {"frequency_cm-1": 178, "symmetry": "Ag", "kinetic_energy_and_motion": "Mg 96%"}, {"frequency_cm-1": 179, "symmetry": "B2g", "kinetic_energy_and_motion": "Mg 94%"}, {"frequency_cm-1": 180, "symmetry": "B1g", "kinetic_energy_and_motion": "Mg 89%"}, {"frequency_cm-1": 192, "symmetry": "B3g", "kinetic_energy_and_motion": "Mg 97%"}, {"frequency_cm-1": 204, "symmetry": "B2g", "kinetic_energy_and_motion": "Mg 99%"}, {"frequency_cm-1": 207, "symmetry": "B1g", "kinetic_energy_and_motion": "Mg 99%"}, {"frequency_cm-1": 223, "symmetry": "B3g", "kinetic_energy_and_motion": "Mg 94%"}, {"frequency_cm-1": 242, "symmetry": "Ag", "kinetic_energy_and_motion": "Mg 94%"}, {"frequency_cm-1": 264, "symmetry": "B1g", "kinetic_energy_and_motion": "Mg 99%"}, {"frequency_cm-1": 280, "symmetry": "B1g", "kinetic_energy_and_motion": "Mg 96%"}], "optical_modes_by_where_symmetry_allows_them": {"Raman": "5Ag + 7B1g + 4B2g + 5B3g", "infrared": "4B1u + 5B2u + 6B3u", "neither Raman nor infrared": "3Au"}}, "ground_state": {"method": "r²SCAN", "program": "dft", "energy_above_hull_meV_per_atom": 0, "magnetic_order": "none"}, "notes_on_the_results": {"notes": ["In r²SCAN the crystal has no gap, so any laser would be in resonance.", "A separate calculation of its harmonic spectrum, by frozen waves, found no imaginary mode at its own wavevectors."]}, "run_times": {"this_property": ["r²SCAN DFPT Γ-point phonons with their ground state (14 atoms, 320 k-points): 29 min on 16 vCPUs (AMD EPYC)."]}}